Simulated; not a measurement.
{"formula": "SmPdP", "space_group": "P6_3/mmc", "property": "surface energy and work function", "of": {"face": "(0 0 0 1)", "termination": "half a plane of Sm, with PdP at 1.94 Å beneath it as cut"}, "method": {"name": "r²SCAN on a slab", "program": "our DFT code", "known_error": "In our r²SCAN tests, work functions were 0.2 eV too low on average and up to 0.7 (37 faces of 16 crystals), and five elements' mean surface energies within 21% of measurement; compounds' are untested."}, "notes": ["The surface stress is rough: in our test on one face of a metal, it went from 0.8 to 1.9 N/m with the mesh and the thickness.", "The cut leaves half of one plane on each side, and a face that ends in a whole plane can have very different values.", "The cut breaks 19.8 Sm–P (3.10 Å) and 19.8 Sm–Pd (3.10 Å) bonds per nm², for the two new faces together.", "The slab is bare and stoichiometric. A learned potential (PET-OMat) chose its cut and starting positions, from which r²SCAN relaxed it. A reconstruction may have been missed, and no other thickness was tried.", "The remaining notes are on the crystal's structure and ground state.", "Sm is calculated as trivalent, with its 4f electrons held in the core, so their moment and levels are left out. Its PAW file is pslibrary's, regenerated with an added f projector that was set by agreement with VASP."], "structure": {"cell": {"a": 4.184, "c": 7.748}, "sites": [["Sm", "2a", 0, 0, 0], ["Pd", "2c", "1/3", "2/3", 0.25], ["P", "2d", "1/3", "2/3", 0.75]], "relaxed_in": "r²SCAN", "starting_structure": "a calculated one from the Materials Project", "slab": {"atoms": 24, "thickness_A": 15.5, "surface_cell": {"a": 4.18, "b": 7.25, "gamma": 90.0}}}, "values": {"surface_energy_J_per_m2": 1.54, "work_function_eV": 2.52, "tensile_surface_stress_averaged_over_directions_N_per_m": -0.1, "outer_atoms_move_out_from_slab_middle_A": {"Sm": -0.38}}, "ground_state": {"method": "r²SCAN", "program": "our DFT code", "energy_above_hull_meV_per_atom": 0, "magnetic_order_without_4f_moments": "none"}, "run_times": {"this_property": ["The learned potential PET-OMat, first guess at the structure, which DFT may not use (6 atoms): 9 s on 4 vCPUs (Intel Xeon).", "The learned potential PET-OMat, screening and relaxations of candidate slabs, 3 runs (at most 112 atoms): from 25 s (1 face) to 2.4 min (13 faces) on 16 vCPUs (Intel Xeon), summing to 3.2 min.", "Our DFT code, r²SCAN relaxation in a fixed cell, 4 runs (cell with vacuum): from 23 s (24 atoms, 45 k-points, 5 steps) to 2.2 min (30 atoms, 36 k-points, 6 steps) on 16 vCPUs, summing to 3.6 min.", "Our DFT code, r²SCAN single point, 5 runs: from 18 s (12 atoms, 936 k-points) to 56 s (24 atoms, 104 k-points, cell with vacuum) on 16 vCPUs (AMD EPYC), summing to 2.9 min.", "Our DFT code, r²SCAN single point, 2 runs (6 atoms): 42 s (1,638 k-points) and 2.0 min (1,950 k-points) on 4 vCPUs (Intel Xeon).", "Together these used 2.8 vCPU-hours.", "These runs were for 4 cuts of its faces together."]}}